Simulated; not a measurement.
{"formula": "BaSr2O3", "space_group": "P-3m1", "property": "point defect", "of": {"defect": "interstitial H"}, "method": {"name": "HSE06 supercell at one k-point, with the atoms held where r²SCAN left them after a search in PBEsol, and corrected for its size", "program": "VASP 6.6.1, with our DFT code for the band gap and the permittivities, and pydefect 0.10.1 for the correction", "known_error": "Hydrogen's levels were 0.09 eV from measured ones on average in eight semiconductors, though in wide gaps it came out deep where a shallow state is also seen."}, "notes": ["Charges from +1 to −1 were calculated, in a supercell of 54 atoms whose images lie 11.2 Å apart. There, at one mean-value k-point, away from Γ, VASP relaxed twelve defect structures with PBEsol, and then, with r²SCAN, the best at each charge that the defect held. A relaxation stops, often at its first step in the second functional, once it is predicted to gain under 4 meV more in the first or 8 meV in the second, and that gain is counted. One that runs out of steps may have up to 50 meV left. The size correction (after Kumagai and Oba) uses a static permittivity of 23 to 25 by axis.", "Only its likeliest places were calculated, so a lower one may have been missed. Only the nearest neighbours are listed, so longer bonds may be left out.", "The remaining notes are on the crystal's structure and ground state.", "The gap in r²SCAN is typically 20 to 30% too narrow, by our tests."], "caution": "Some of these results are doubtful; see the notes after them.", "values": {"host_band_gap_eV": 4.16, "stable_charges": null, "transition_levels": [{"charges": "+1/-1", "above_valence_band_eV": null, "below_conduction_band_eV": null}]}, "structure": {"cell": {"a": 3.731, "c": 9.195}, "sites": [["Ba", "1a", 0, 0, 0], ["Sr", "2d", "1/3", "2/3", 0.3404], ["O", "1b", 0, 0, 0.5], ["O", "2d", "1/3", "2/3", 0.8189]], "relaxed_in": "r²SCAN", "starting_structure": "a calculated one from the Open Quantum Materials Database"}, "ground_state": {"method": "r²SCAN", "program": "our DFT code", "energy_above_hull_meV_per_atom": 20, "magnetic_order": "none"}, "notes_on_the_results": {"notes": ["VASP then ran HSE06 on two of the defect's structures and on the perfect cell, with the atoms held. Those are the states that were stable in r²SCAN or might become so, and the hybrid hasn't tested any other charge. The valence-band top is the perfect cell's highest level, moved by r²SCAN's step from its k-point to the true top, and the gap of 4.2 eV is HSE06's by our DFT code.", "As the Fermi level rises through the gap, the defect's charge seems to go from +1 to −1. (+1/−1) isn't settled: at a charge of 0, the search for a trapped electron found only one that has at most a quarter of its orbital on any one atom, and whose depth this method can't give. Whatever that state's energy, the charges +1 and −1 cross 3.23 eV above the valence-band top and 0.92 eV below the conduction-band bottom, so the donor level is at least that deep. The charge of −1 may not be stable at all, since the state at a charge of 0 may lie lower.", "Counting from the valence-band top, the study from r²SCAN's energies, in the same gap, has (+1/−1) unsettled at 3.15 eV.", "At a charge of +1, it has 1 O at 0.97 Å. At a charge of −1, it has 1 Sr at 2.24 Å, 3 Ba at 2.27 to 2.30 Å and 4 O at 2.53 to 2.66 Å.", "HSE06 often makes so wide a gap too narrow, by a few tenths of an eV or, in the widest, by over 2 eV, so levels may lie further from one edge or both than is given, and one just inside the true gap may be missed."]}, "run_times": {"this_property": ["Our DFT code, r²SCAN single point (6 atoms, 72 k-points): 3 s on 4 vCPUs (Intel Xeon 6975P-C).", "Our DFT code, HSE06 single point with band energies (6 atoms, 50 k-points, bands at 1 k-point): 14 s on 16 vCPUs (AMD EPYC).", "Our DFT code, r²SCAN single point with band energies (6 atoms, 243 k-points, bands at 4 k-points): 5 s on 4 vCPUs (Intel Xeon 6975P-C).", "Our DFT code, r²SCAN DFPT Γ-point phonons, permittivity and Born charges with their ground state (6 atoms, 72 k-points, further k-points of its own for the field's response): 23 s on 4 vCPUs (Intel Xeon Platinum 8488C).", "pydefect, finite-size charge corrections, 18 runs: 2 to 3 s each on 4 vCPUs, summing to 39 s.", "Its runs, timed or not, include those on the perfect crystal, and the semilocal search for the defect's structures."]}}